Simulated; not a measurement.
{"formula": "Sr3Mg3Zn8", "space_group": "Immm", "property": "electric field gradients and quadrupole couplings", "method": {"name": "r²SCAN", "program": "dft", "known_error": "In our tests on 74 crystals, 83 quadrupole couplings of various elements lay typically 10% from the measured ones, and within 25% four times in five, though small ones can be far off."}, "notes": ["The gradients are for atoms at rest. Vzz is the tensor's principal value of largest size. A coupling is the size of eQVzz/h, for the isotope's tabulated quadrupole moment Q (Stone, IAEA, INDC(NDS)-0833, 2021). A site's number counts its element's sites in the structure's order."], "caution": "Some of these results are doubtful; see the notes after them.", "structure": {"cell": {"a": 4.632, "b": 9.346, "c": 14.131}, "sites": [["Sr", "2a", 0, 0, 0], ["Sr", "4i", 0, 0, 0.2964], ["Mg", "2d", 0.5, 0, 0.5], ["Mg", "4h", 0, 0.2042, 0.5], ["Zn", "8l", 0, 0.2739, 0.1439], ["Zn", "8l", 0, 0.3574, 0.3314]], "relaxed_in": "r²SCAN", "starting_structure": "a calculated one from the Alexandria database"}, "values": {"sites": {"Sr1": {"Vzz_1e21_V_per_m2": -3.18, "asymmetry": 0.53, "isotope": "87Sr", "quadrupole_coupling_size_MHz": 23.4, "highest_NQR_line_MHz": 3.81}, "Sr2": {"Vzz_1e21_V_per_m2": -2.51, "asymmetry": 0.05, "isotope": "87Sr", "quadrupole_coupling_size_MHz": 18.5, "highest_NQR_line_MHz": 3.08}, "Mg1": {"Vzz_1e21_V_per_m2": -0.56, "asymmetry": 0.19, "isotope": "25Mg", "quadrupole_coupling_size_MHz": 2.7, "highest_NQR_line_MHz": 0.805}, "Mg2": {"Vzz_1e21_V_per_m2": -0.88, "asymmetry": 0.39, "isotope": "25Mg", "quadrupole_coupling_size_MHz": 4.23, "highest_NQR_line_MHz": 1.23}, "Zn1": {"Vzz_1e21_V_per_m2": -3.57, "asymmetry": 0.95, "Vzz_axis": "along a", "isotope": "67Zn", "quadrupole_coupling_size_MHz": 10.5, "highest_NQR_line_MHz": 2.81}, "Zn2": {"Vzz_1e21_V_per_m2": 2.64, "asymmetry": 0.5, "Vzz_axis": "at 83° to its shortest bond (to Zn)", "isotope": "67Zn", "quadrupole_coupling_size_MHz": 7.8, "highest_NQR_line_MHz": 2.24}}}, "ground_state": {"method": "r²SCAN", "program": "dft", "energy_above_hull_meV_per_atom": 11, "magnetic_order": "none"}, "notes_on_the_results": {"notes": ["At Sr1, Sr2, Mg1 and Mg2, a coarser mesh of k-points may change the gradient by up to a quarter, or by 0.04 × 10²¹ V/m² where it is small.", "Where the asymmetry is near 1, Vzz's sign and axis say little."]}, "run_times": {"this_property": ["r²SCAN single point with electric field gradients, 2 runs (14 atoms): 10 s (288 k-points) and 14 s (675 k-points) on 16 vCPUs (AMD EPYC)."]}}